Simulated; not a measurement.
{"formula": "Co2Mn3Cr(PO4)6", "space_group": "P1", "property": "Bader charges", "method": {"name": "r²SCAN+U (U = 2.3 eV on Co, 1.7 eV on Mn and 1 eV on Cr), with Bader's analysis of the density", "program": "our DFT code", "known_error": "In our tests on over 100 crystals, our DFT code's and VASP's mean charges of an element differed by 0.01 e in the median, and by about 0.3 e at most, in perchlorates, where our DFT code's match a calculation with all the electrons."}, "notes": ["Sites are numbered by element in the order of the structure's list, and are given only where an element's atoms differ by 0.05 e or more.", "A Bader charge is not an oxidation state: in a salt it's usually smaller, and in an alloy it also counts how the atoms share the space.", "Our own script averages the atoms' charges, and gives any maximum of the density on a bond between two like atoms of a non-metal or metalloid to those atoms.", "The remaining notes are on the crystal's structure and ground state.", "In our tests on oxides, the gap in r²SCAN with a U missed measured ones by 0.5 eV on average, and was about as often too wide as too narrow.", "r²SCAN+U can choose the wrong magnetic order, or give one to a crystal that really has none.", "With a U, an order of the d orbitals can distort a crystal far more than it really does."], "caution": "The crystal's structure or ground state is in some doubt; see the notes after the results.", "values": {"mean_charges_e": {"Co": 1.52, "Mn": 2.09, "Cr": 2.02, "P": 3.9, "O": -1.45}, "charges_of_unlike_sites_e": {"Mn1": 1.99, "Mn2": 2.14, "Mn3": 2.15, "O1": -1.45, "O2": -1.4, "O3": -1.49, "O4": -1.47, "O5": -1.48, "O6": -1.51, "O7": -1.49, "O8": -1.47, "O9": -1.41, "O10": -1.48, "O11": -1.49, "O12": -1.42, "O13": -1.41, "O14": -1.48, "O15": -1.41, "O16": -1.42, "O17": -1.41, "O18": -1.4, "O19": -1.42, "O20": -1.41, "O21": -1.46, "O22": -1.4, "O23": -1.52, "O24": -1.43}, "mean_basin_volumes_Å3": {"Co": 10.7, "Mn": 6.9, "Cr": 7.5, "P": 2.8, "O": 14.6}}, "structure": {"cell": {"a": 8.292, "b": 8.364, "c": 8.408, "alpha": 119.55, "beta": 90.29, "gamma": 119.17}, "sites": [["Co", "1a", 0, 0, 0], ["Co", "1a", 0.4962, 0.9946, 0.4944], ["Mn", "1a", 0.134, 0.7083, 0.8524], ["Mn", "1a", 0.6393, 0.7129, 0.3552], ["Mn", "1a", 0.8541, 0.2791, 0.137], ["Cr", "1a", 0.3561, 0.2771, 0.6365], ["P", "1a", 0.0361, 0.7812, 0.5322], ["P", "1a", 0.2467, 0.4953, 0.0376], ["P", "1a", 0.4594, 0.2145, 0.25], ["P", "1a", 0.5385, 0.7895, 0.7478], ["P", "1a", 0.7462, 0.496, 0.9579], ["P", "1a", 0.9488, 0.1984, 0.4491], ["O", "1a", 0.0437, 0.8098, 0.7293], ["O", "1a", 0.0783, 0.3148, 0.057], ["O", "1a", 0.1119, 0.1749, 0.4821], ["O", "1a", 0.1937, 0.6312, 0.0093], ["O", "1a", 0.2374, 0.9592, 0.55], ["O", "1a", 0.2614, 0.0536, 0.0927], ["O", "1a", 0.3025, 0.3665, 0.8779], ["O", "1a", 0.3767, 0.8177, 0.8029], ["O", "1a", 0.4081, 0.6693, 0.2398], ["O", "1a", 0.4477, 0.1721, 0.4102], ["O", "1a", 0.507, 0.5744, 0.6945], ["O", "1a", 0.513, 0.4485, 0.3315], ["O", "1a", 0.5618, 0.8274, 0.5818], ["O", "1a", 0.5859, 0.3138, 0.7603], ["O", "1a", 0.6153, 0.1806, 0.1746], ["O", "1a", 0.6757, 0.6091, 0.1168], ["O", "1a", 0.7406, 0.9757, 0.9129], ["O", "1a", 0.7446, 0.0059, 0.4196], ["O", "1a", 0.8169, 0.377, 0.9962], ["O", "1a", 0.8808, 0.818, 0.4954], ["O", "1a", 0.9113, 0.6853, 0.9492], ["O", "1a", 0.9334, 0.168, 0.2487], ["O", "1a", 0.9673, 0.4049, 0.6042], ["O", "1a", 0.9942, 0.5571, 0.371]], "relaxed_in": "r²SCAN+U (U = 2.3 eV on Co, 1.7 eV on Mn and 1 eV on Cr)", "starting_structure": "a calculated one from the Materials Project"}, "ground_state": {"method": "r²SCAN+U", "program": "our DFT code", "energy_above_hull_meV_per_atom": 24, "magnetic_order": "ferrimagnetic", "kind_of_order_is_decided_in_this_method": false}, "notes_on_the_results": {"notes": ["The remaining notes are on the crystal's structure and ground state.", "The crystal's relaxation began in space group R3 with 36 atoms in the primitive cell, and didn't keep that symmetry.", "The magnetic order is undecided, since the lowest states are too close to rank with confidence.", "In rougher runs, whose k-points may differ, another magnetic order lies only 2.3 meV per Co or Mn or Cr atom above the one that is given, and has a gap in r²SCAN+U that is about 0.3 eV wider."]}, "run_times": {"this_property": ["Our DFT code, r²SCAN+U single point with Bader charges (36 atoms, 144 k-points, spin-polarised): 5.2 min on 16 vCPUs (AMD EPYC)."]}}